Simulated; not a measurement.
{"formula": "Na2ZrSnS4", "space_group": "P2/m", "property": "relaxed structure and formation energy", "method": {"name": "r²SCAN", "program": "dft", "known_error": "On compounds other than oxides and halides in our tests, it missed measured formation enthalpies by 0.06 eV per atom and volumes by 1.6% on average. Its competing phases and elements may have used any of our builds. Put on one zero, their energies agreed within 0.13 meV per atom in nine of ten, but about one magnetic run in fifty ended in another state."}, "notes": ["A learned potential took the relaxation's first steps, and DFT finished it. No distortion of lower symmetry was looked for, except any that an order of spins or orbitals brings, so the crystal may be unstable against one.", "The values with spin–orbit coupling rest on a further run, with no atom moved. All the others leave it out.", "The hull is built from a list of measured and predicted phases of these elements, in the same method. Most of those were relaxed by a learned potential and then loosely by DFT, which in a few left the potential's cell as it was.", "In our tests the cohesive energies of 22 transition metals missed by 0.4 eV per atom on average, and a compound carries its elements' errors in proportion.", "A label such as Na1 counts that element's sites, in the structure's order.", "Our list of phases has no other structure of this formula, so none was compared."], "caution": "Some of these results are doubtful; see the notes after them.", "values": {"formation_energy_eV_per_atom": -1.36, "energy_above_hull_meV_per_atom": 50, "cohesive_energy_eV_per_atom": 4.23, "band_gap_eV": 0.0, "states_at_fermi_level_per_eV_per_atom": 0.06, "unenhanced_sommerfeld_coefficient_mJ_per_K2_per_mol_of_atoms": 0.15, "density_g_per_cm3": 3.62, "volume_Å3_per_atom": 22.02, "magnetic_order": "none", "formation_energy_with_spin_orbit_eV_per_atom": -1.357, "band_gap_with_spin_orbit_eV": 0.0, "states_at_fermi_level_with_spin_orbit_per_eV_per_atom": 0.06, "dimensions_of_bonding": 3, "is_polar": false, "nearest_neighbours_Å": {"Zr–S": 2.56, "Sn–S": 2.8, "Na–S": 2.82}, "neighbours": {"Na1": "6 S (4 at 2.82 and 2 at 2.83 Å) [NaS₆ octahedron, angles 82 to 98°]", "Na2": "6 S (4 at 2.98 and 2 at 3.06 Å) [NaS₆ octahedron, angles 81 to 99°]", "Zr": "6 S (2 at 2.56 and 4 at 2.64 Å) [ZrS₆ octahedron, angles 85 to 95°]", "Sn": "6 S (4 at 2.80 and 2 at 2.81 Å) [SnS₆ octahedron, angles 81 to 99°]", "S1": "2 Zr at 2.64 Å, 1 Sn at 2.81 Å and 3 Na (1 at 2.83 and 2 at 2.98 Å)", "S2": "1 Zr at 2.56 Å, 2 Sn at 2.80 Å and 3 Na (2 at 2.82 and 1 at 3.06 Å)"}, "shortest_distances_of_other_pairs_Å": {"Na–Na": 3.88, "Zr–Zr": 3.88, "Sn–Sn": 3.88, "Na–Zr": 3.94, "Na–Sn": 3.94, "Zr–Sn": 3.99}, "lowest_mixture_of_other_formulas": [{"formula": "Na2ZrS3", "space_group": "C2/m", "share_of_atoms": 0.75, "formation_energy_eV_per_atom": -1.718, "structure_is_from": "the Materials Project"}, {"formula": "SnS", "space_group": "Pnma", "share_of_atoms": 0.25, "formation_energy_eV_per_atom": -0.488, "structure_is_from": "the Materials Project"}], "energy_above_that_mixture_meV_per_atom": 50}, "structure": {"cell": {"a": 6.86, "b": 3.876, "c": 6.985, "beta": 108.45}, "sites": [["Na", "1a", 0, 0, 0], ["Na", "1f", 0, 0.5, 0.5], ["Zr", "1e", 0.5, 0.5, 0], ["Sn", "1g", 0.5, 0, 0.5], ["S", "2m", 0.2807, 0, 0.7777], ["S", "2n", 0.2742, 0.5, 0.2301]], "relaxed_in": "r²SCAN", "before_relaxation": {"source": "a calculated one from the Alexandria database", "space_group": "P2/m", "cell": {"a": 6.942, "b": 3.882, "c": 7.013, "beta": 108.44}, "sites": [["Na", "1a", 0, 0, 0], ["Na", "1f", 0, 0.5, 0.5], ["Zr", "1e", 0.5, 0.5, 0], ["Sn", "1g", 0.5, 0, 0.5], ["S", "2m", 0.2816, 0, 0.777], ["S", "2n", 0.2753, 0.5, 0.2302]]}}, "notes_on_the_results": {"notes": ["The states at the Fermi level are averaged over about 0.1 eV. Its bands overlap so little that this average may be what gives it most of them, so they and the Sommerfeld coefficient are only rough.", "Through its 6 S, Na1 shares edges with 6 Na, 4 Zr and 2 Sn, and corners with 6 Sn. Through its 6 S, Na2 shares edges with 6 Na, 2 Zr and 4 Sn, and corners with 6 Zr. Through its 6 S, Zr shares edges with 6 Na, 2 Zr and 4 Sn, and corners with 6 Na. Through its 6 S, Sn shares edges with 6 Na, 4 Zr and 2 Sn, and corners with 6 Na.", "The formation energy is relative to bcc Na, ω-Zr (lower in r²SCAN than its usual form), grey Sn and orthorhombic S₈.", "No lower state came from starting with parallel spins.", "It has no gap, as the valence and conduction bands overlap, by at least 0.12 eV.", "With spin–orbit coupling it has no gap, as the valence and conduction bands overlap by at least 0.11 eV. Without it there is none, as they overlap by at least 0.12 eV. The two overlaps come from different k-points, so a change in them needn't all be the coupling's.", "Its bands, in r²SCAN, touch or overlap only slightly, and that functional can close a real gap."]}, "run_times": {"relaxation_and_ground_state": ["The learned potential PET-MAD, first guess at the structure, which DFT may not use (8 atoms): 11 s on 4 vCPUs (Intel Xeon).", "r²SCAN single point, 4 runs (8 atoms): from 7 s (54 k-points, spin-polarised) to 30 s (200 k-points, spin-polarised, light settings) on 4 vCPUs (Intel Xeon), summing to 67 s.", "r²SCAN single point (8 atoms, 490 k-points): 10 s on 16 vCPUs (Intel Xeon).", "r²SCAN relaxation, 2 runs (8 atoms): 7 s (120 k-points, 5 steps) and 13 s (240 k-points, 4 steps) on 16 vCPUs (Intel Xeon).", "r²SCAN single point with band energies, 2 runs (8 atoms, 250 k-points): 9 s (bands at 354 k-points) and 23 s (bands at 1,198 k-points) on 16 vCPUs (Intel Xeon).", "r²SCAN single point with band energies (8 atoms, 250 k-points, bands at 21 k-points): 16 s on 4 vCPUs (Intel Xeon).", "r²SCAN single point with density of states (8 atoms, 120 k-points, 960-point k-mesh for the density of states): 8 s on 16 vCPUs (Intel Xeon).", "r²SCAN+SOC single point with density of states (8 atoms, 120 k-points, 960-point k-mesh for the density of states): 21 s on 16 vCPUs (Intel Xeon).", "r²SCAN+SOC single point with band energies (8 atoms, 120 k-points, bands at 13 k-points): 7 s on 16 vCPUs (Intel Xeon).", "Together these used 32 vCPU-minutes."]}}